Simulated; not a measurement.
{"formula": "Fe5Co6Al", "space_group": "Immm", "property": "magnetic moments under pressure", "method": {"name": "r²SCAN, from cells of slightly less and more volume with the shape and atoms relaxed, at 0 K", "program": "dft", "known_error": "In our tests of r²SCAN on three strongly magnetic metals, the net moment's fall with pressure was within 12% of the measured one in two of them, but three times too small in YFe₂, and in 29 crystals whose d ln m/d ln V was 1 or more, another meta-GGA found no magnetic order in half, and typically differed by a factor of two in the rest."}, "notes": ["The remaining notes are on the crystal's structure and ground state.", "r²SCAN puts the magnetic metals Cr, Fe and Co too low in energy beside many of their compounds, so one that has been made can seem unstable, most of all where that element is among its competing phases.", "r²SCAN can give a metal moments that are too large, or that the real one lacks, and can choose the wrong order."], "values": {"log_moment_slope_with_log_volume": 0.32, "hydrostatic_bulk_modulus_GPa": 202}, "structure": {"cell": {"a": 4.015, "b": 5.678, "c": 12.056}, "sites": [["Fe", "2a", 0, 0, 0], ["Fe", "4i", 0, 0, 0.3353], ["Fe", "4j", 0.5, 0, 0.1671], ["Co", "4h", 0, 0.2561, 0.5], ["Co", "8l", 0, 0.2468, 0.169], ["Al", "2d", 0.5, 0, 0.5]], "relaxed_in": "r²SCAN", "starting_structure": "a calculated one from the Alexandria database"}, "ground_state": {"method": "r²SCAN", "program": "dft", "energy_above_hull_meV_per_atom": 1, "magnetic_order": "ferromagnetic"}, "notes_on_the_results": {"notes": ["With 2% less and more volume (steps of 0.02 in ln V), and the shape and atoms relaxed, in the same magnetic order, the pressure changes by +4.21 and −3.86 GPa, which is a bulk modulus of 202 GPa. Each 1% of volume changes a by 0.33%, b by 0.35% and c by 0.33%.", "The integral of the spin density's size, which is 2.33 μB per atom, changes by −0.65% when squeezed and by +0.62% when stretched, so d ln m/d ln V is 0.32. The net moment changes by −0.069 and +0.054 μB per formula unit."]}, "run_times": {"this_property": ["r²SCAN relaxation in a fixed cell, 6 runs (12 atoms, 576 k-points, spin-polarised): from 22 s (1 step) to 42 s (3 steps) on 16 vCPUs (AMD EPYC), summing to 3.3 min."]}}